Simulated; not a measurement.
{"material": "amorphous SiO₂/largely crystalline HfO₂ with an oxide layer of 50% C and 50% Y", "family": "dipole layers between amorphous silica and largely crystalline hafnia", "design": {"dopant": "Y", "codopant": "C", "share": 50}, "added_cations_1e14_per_cm2": {"C": 3.63, "Y": 3.63}, "method": "Learned potentials made this structure. NEP89 quenched the two films, and PET-MAD relaxed them, and then, with every mass set to 25 u, melted the middle of the stack at 5000 K, held it at 3200 K for 4.5 ps, cooled it to 1400 K in 9 ps and then to 100 K, and relaxed it. r²SCAN at 500 eV (PAW, Γ point, dipole correction) then relaxed it for up to 12 steps, towards 0.12 eV/Å. Atoms tagged 0 stayed where the potentials put them, and those tagged 2 moved as one body. The undoped stacks' and crystalline oxides' values were calculated beforehand in the DFT code, with the same PAW files. A threshold shift is the vacuum step of a blank, which is the same stack with a layer of HfO₂, less this stack's. In trials with C alone, no chain of bonds joined the silica to the hafnia in 12 of 16 cells. The shift of such a cell is that of two separate faces with the oxide between them, and not of a bonded gate stack. About half of the carbon was free CO₂.", "check_against_measurements": "This method missed its check: for six elements, differences between mean shifts were 0.32 V off, where 0.25 was allowed and predicting no change gives 0.44. That supports a large change's direction, and not its size. The other quantities are unchecked. No measured shift was compared for C. Measured with Y alone, in other stacks: −0.14 V for 0.1 nm of its oxide, and −0.22 V for 0.7 nm (Zheng et al., IEEE Transactions on Electron Devices, 2022).", "limits": "There is no silicon channel, gate metal or fixed charge, and the layer was put at the interface by hand. The potentials have no explicit long-range electrostatics. PET-MAD's energies favour large dipoles more than r²SCAN's do, so it probably exaggerates differences between layers. The slab's free faces can set its gap. The melt's height is fixed by an assumed volume for each oxide, which the added thickness mostly repeats.", "note": "This is one small glass. Its step scatters from glass to glass by 0.6 to 1.2 V, depending on the layer, so only the mean of many is a prediction. A state's shares are as the DFT code divides it among the atoms, and another division would give other shares.", "zero_of_the_shifts": "The blank only adds HfO₂ to HfO₂, which should shift nothing, yet its vacuum step lies 0.26 ± 0.05 V from that of the stack with no layer, for an unknown cause. So the zero of these shifts is unsure by about that much, and those from the blank were mostly more negative than the measured ones.", "threshold_shift_of_all_cells_V": {"mean": -0.481, "standard_error": 0.088, "cells": 124, "mean_from_the_stack_with_no_layer": -0.215}, "r2SCAN": {"vacuum_step_hafnia_less_silica_eV": -1.382, "slab_gap_eV": 4.264, "highest_filled_state_shares": {"Si": 0.0, "O": 0.95, "Hf": 0.05, "C": 0.0, "Y": 0.0}, "lowest_empty_state_shares": {"Si": 0.0, "O": 0.41, "Hf": 0.59, "C": 0.0, "Y": 0.0}, "threshold_shift_V": -0.244, "largest_force_left_eV_per_angstrom": 0.079, "dopants": {"C": {"effective_coordination_number": 2.7, "oxygen_bond_angstrom": 1.251, "share_of_its_oxygens_on_Si": 0.0, "share_of_its_oxygens_on_Hf": 0.55}, "Y": {"effective_coordination_number": 5.38, "oxygen_bond_angstrom": 2.248, "share_of_its_oxygens_on_Si": 0.15, "share_of_its_oxygens_on_Hf": 0.65}}, "Si_O_Si_bridges": 47, "oxygens_on_one_Si": 2, "O_O_bonds": 0}, "structure_from_the_learned_potentials": {"cell_angstrom": [10.5, 10.5, 30.0], "elements": "Si Si O O Si O O Si O Si Si Si O O O O Si Si O O O O Si O O O O O Si O Si O O O O O Si O Si O Si O O O O O O O O O Si O Si Si Si Si O Si O O O O O Si Si O O O O O O Si O O O O O O Hf O O O O O Hf O O Hf O Hf O O Hf O O O Hf Hf O Hf Hf O O Hf O O O O Hf Hf O Hf Hf Hf O O O O Hf O O O O O O O Hf O Hf Hf O O Hf O O O O Hf Hf Hf O Hf O O O C C Y O O C Y O O O O C Y O O O O Y O O O", "tags": "1001111011100101110100101010010110101001110001111110100011100001001110101122122121122222211111211212222112122221212111122211111121222121212111221111111111111111111111", "positions_angstrom": [[7.112, 4.234, 12.267], [10.06, 7.42, 6.39], [2.42, 7.739, 7.528], [3.665, 8.27, 9.903], [9.235, 0.903, 11.735], [0.6, 3.498, 9.487], [6.084, 5.901, 9.969], [6.4, 3.985, 6.936], [5.585, 0.024, 10.756], [2.229, 1.46, 12.135], [7.261, 1.489, 13.883], [7.18, 6.887, 6.084], [9.618, 8.591, 7.442], [3.811, 1.217, 12.411], [2.889, 2.609, 8.452], [0.685, 9.172, 9.646], [0.565, 3.452, 11.096], [7.38, 4.94, 9.603], [6.654, 5.325, 5.994], [0.124, 4.915, 11.611], [2.307, 5.9, 5.733], [6.117, 7.909, 5.353], [4.882, 5.43, 11.007], [0.992, 3.598, 6.927], [4.107, 4.316, 10.11], [8.722, 7.001, 5.524], [9.901, 7.45, 11.46], [6.251, 1.048, 8.5], [8.091, 9.01, 7.807], [5.595, 4.808, 12.332], [3.432, 8.661, 8.379], [1.934, 0.66, 10.721], [7.062, 4.767, 16.57], [0.709, 1.144, 8.374], [7.33, 3.739, 10.721], [4.889, 4.062, 7.506], [9.376, 5.927, 11.378], [2.571, 5.163, 8.207], [4.986, 8.916, 5.978], [1.824, 8.325, 11.841], [1.511, 0.039, 9.282], [10.05, 10.02, 11.721], [0.806, 8.001, 5.486], [0.138, 6.085, 7.151], [6.625, 2.439, 6.355], [6.104, 0.498, 13.316], [7.972, 0.99, 10.743], [8.221, 5.444, 12.461], [10.009, 2.291, 11.511], [8.74, 5.772, 9.885], [3.395, 8.077, 11.48], [2.778, 10.134, 8.371], [0.369, 8.72, 11.192], [1.266, 2.675, 8.261], [3.678, 4.028, 8.573], [6.469, 0.862, 6.875], [3.896, 6.543, 11.663], [4.945, 0.084, 12.244], [7.182, 3.014, 13.308], [7.447, 4.266, 8.136], [7.717, 10.283, 6.819], [4.834, 8.659, 7.584], [3.55, 8.438, 5.291], [6.86, 0.272, 9.809], [1.484, 5.181, 6.981], [7.299, 7.582, 7.569], [1.977, 3.043, 11.769], [7.676, 9.453, 9.301], [8.726, 0.943, 13.305], [5.354, 0.035, 5.951], [4.282, 9.093, 12.408], [2.321, 7.546, 5.914], [5.074, 7.776, 21.068], [2.523, 9.687, 16.564], [3.616, 4.328, 24.657], [6.062, 7.823, 24.705], [7.701, 0.987, 21.044], [6.382, 6.071, 22.893], [7.498, 0.823, 23.173], [3.41, 6.266, 19.211], [3.661, 6.068, 22.697], [1.36, 7.947, 18.534], [6.139, 9.897, 19.515], [8.915, 9.57, 22.696], [7.499, 4.322, 23.179], [8.869, 7.823, 24.654], [3.615, 0.824, 24.648], [2.25, 7.82, 23.175], [6.057, 0.818, 24.698], [1.213, 2.761, 17.895], [10.195, 7.106, 20.109], [9.987, 9.572, 16.634], [1.377, 5.901, 19.915], [7.972, 8.414, 18.514], [8.863, 0.825, 24.649], [5.307, 9.474, 16.575], [9.847, 7.922, 18.167], [10.163, 6.07, 24.282], [10.217, 4.718, 20.682], [2.25, 4.322, 23.179], [4.915, 9.568, 24.277], [6.38, 2.573, 22.891], [1.135, 9.571, 22.895], [7.091, 6.363, 17.559], [0.873, 2.385, 19.837], [6.061, 4.318, 24.709], [6.226, 2.219, 18.245], [8.909, 2.576, 22.697], [4.912, 6.069, 24.285], [2.247, 0.823, 23.177], [3.66, 2.579, 22.698], [8.52, 5.996, 20.415], [7.502, 7.82, 23.178], [3.193, 2.56, 20.473], [1.131, 6.07, 22.888], [9.974, 9.707, 19.671], [1.425, 0.327, 18.173], [8.927, 6.014, 18.299], [9.659, 2.867, 20.728], [8.867, 4.328, 24.655], [3.663, 9.568, 22.692], [1.13, 2.571, 22.887], [1.262, 4.72, 18.294], [7.751, 7.775, 21.127], [7.066, 8.124, 16.033], [2.438, 4.455, 21.039], [1.446, 9.506, 20.039], [7.509, 1.476, 15.448], [10.162, 9.57, 24.284], [4.703, 5.892, 20.617], [0.812, 7.818, 24.704], [0.806, 0.823, 24.706], [4.912, 2.571, 24.284], [2.106, 7.917, 21.069], [0.81, 4.319, 24.705], [7.683, 4.153, 21.105], [3.619, 7.822, 24.647], [4.604, 9.618, 20.809], [10.161, 2.571, 24.282], [8.005, 9.521, 20.216], [2.379, 0.616, 21.045], [6.539, 2.559, 20.181], [6.386, 9.569, 22.885], [8.909, 6.073, 22.696], [10.444, 9.067, 14.532], [1.955, 0.22, 17.011], [10.195, 8.669, 15.688], [10.425, 0.852, 14.981], [8.522, 2.742, 19.178], [4.859, 1.283, 20.456], [2.305, 5.188, 15.677], [7.98, 2.919, 17.017], [10.158, 7.446, 16.097], [5.265, 7.275, 16.911], [6.475, 5.936, 19.441], [1.916, 1.286, 16.275], [5.918, 8.373, 16.45], [3.293, 7.89, 17.666], [2.646, 6.289, 15.813], [10.141, 2.459, 16.647], [4.954, 3.828, 20.521], [3.487, 9.516, 19.165], [4.83, 0.672, 18.079], [1.985, 4.093, 15.531], [1.301, 1.074, 13.375], [3.216, 2.342, 18.478]]}, "structure_after_r2SCAN": {"cell_angstrom": [10.5, 10.5, 30.0], "elements": "Si Si O O Si O O Si O Si Si Si O O O O Si Si O O O O Si O O O O O Si O Si O O O O O Si O Si O Si O O O O O O O O O Si O Si Si Si Si O Si O O O O O Si Si O O O O O O Si O O O O O O Hf O O O O O Hf O O Hf O Hf O O Hf O O O Hf Hf O Hf Hf O O Hf O O O O Hf Hf O Hf Hf Hf O O O O Hf O O O O O O O Hf O Hf Hf O O Hf O O O O Hf Hf Hf O Hf O O O C C Y O O C Y O O O O C Y O O O O Y O O O", "tags": "1001111011100101110100101010010110101001110001111110100011100001001110101122122121122222211111211212222112122221212111122211111121222121212111221111111111111111111111", "positions_angstrom": [[7.12, 4.172, 12.276], [10.06, 7.42, 6.39], [2.42, 7.739, 7.528], [3.667, 8.238, 9.891], [9.25, 0.877, 11.7], [0.617, 3.501, 9.493], [6.103, 5.868, 9.987], [6.4, 3.985, 6.936], [5.595, -0.017, 10.736], [2.26, 1.425, 12.105], [7.286, 1.401, 13.854], [7.18, 6.887, 6.084], [9.618, 8.591, 7.442], [3.845, 1.199, 12.374], [2.889, 2.609, 8.452], [0.691, 9.149, 9.623], [0.58, 3.431, 11.101], [7.39, 4.902, 9.617], [6.654, 5.325, 5.994], [0.142, 4.886, 11.635], [2.307, 5.9, 5.733], [6.117, 7.909, 5.353], [4.895, 5.397, 11.015], [0.992, 3.598, 6.927], [4.11, 4.301, 10.108], [8.722, 7.001, 5.524], [9.895, 7.415, 11.437], [6.251, 1.048, 8.5], [8.091, 9.01, 7.807], [5.606, 4.756, 12.332], [3.432, 8.661, 8.379], [1.949, 0.643, 10.694], [7.189, 4.516, 16.42], [0.709, 1.144, 8.374], [7.326, 3.692, 10.722], [4.889, 4.062, 7.506], [9.386, 5.884, 11.392], [2.571, 5.163, 8.207], [4.986, 8.916, 5.978], [1.821, 8.282, 11.812], [1.503, 0.026, 9.27], [10.055, 9.99, 11.676], [0.806, 8.001, 5.486], [0.138, 6.085, 7.151], [6.625, 2.439, 6.355], [6.12, 0.422, 13.288], [7.979, 0.984, 10.719], [8.233, 5.379, 12.468], [10.022, 2.265, 11.489], [8.759, 5.71, 9.899], [3.395, 8.043, 11.467], [2.778, 10.134, 8.371], [0.368, 8.68, 11.165], [1.266, 2.675, 8.261], [3.678, 4.028, 8.573], [6.469, 0.862, 6.875], [3.912, 6.516, 11.661], [4.954, 0.041, 12.22], [7.194, 2.937, 13.302], [7.447, 4.266, 8.136], [7.717, 10.283, 6.819], [4.834, 8.659, 7.584], [3.55, 8.438, 5.291], [6.864, 0.261, 9.8], [1.484, 5.181, 6.981], [7.299, 7.582, 7.569], [1.988, 3.01, 11.774], [7.682, 9.445, 9.298], [8.751, 0.884, 13.267], [5.354, 0.035, 5.951], [4.271, 9.066, 12.39], [2.321, 7.546, 5.914], [5.275, 7.438, 20.954], [2.643, 9.334, 16.396], [3.789, 3.986, 24.513], [6.234, 7.48, 24.561], [7.881, 0.643, 20.912], [6.554, 5.728, 22.749], [7.671, 0.48, 23.029], [3.605, 5.948, 19.062], [3.833, 5.725, 22.552], [1.543, 7.611, 18.388], [6.327, 9.556, 19.382], [9.088, 9.228, 22.552], [7.672, 3.979, 23.035], [9.042, 7.481, 24.51], [3.788, 0.481, 24.504], [2.423, 7.477, 23.03], [6.229, 0.476, 24.554], [1.398, 2.425, 17.743], [10.384, 6.756, 19.952], [10.151, 9.287, 16.519], [1.567, 5.562, 19.768], [8.162, 8.067, 18.386], [9.036, 0.482, 24.505], [5.454, 9.209, 16.432], [10.038, 7.596, 18.014], [10.336, 5.728, 24.138], [10.397, 4.379, 20.528], [2.423, 3.98, 23.035], [5.088, 9.226, 24.132], [6.553, 2.23, 22.746], [1.308, 9.229, 22.751], [7.269, 6.094, 17.428], [1.052, 2.057, 19.682], [6.233, 3.975, 24.564], [6.393, 1.942, 18.147], [9.082, 2.234, 22.552], [5.085, 5.727, 24.14], [2.419, 0.48, 23.033], [3.832, 2.236, 22.554], [8.706, 5.665, 20.268], [7.674, 7.478, 23.034], [3.371, 2.227, 20.325], [1.304, 5.728, 22.743], [10.161, 9.364, 19.541], [1.608, -0.019, 18.043], [9.112, 5.684, 18.132], [9.852, 2.531, 20.596], [9.04, 3.986, 24.51], [3.836, 9.226, 22.548], [1.302, 2.229, 22.743], [1.459, 4.384, 18.144], [7.952, 7.44, 20.986], [7.248, 7.907, 15.892], [2.61, 4.115, 20.893], [1.637, 9.168, 19.891], [7.522, 1.306, 15.416], [10.335, 9.228, 24.14], [4.884, 5.568, 20.47], [0.984, 7.476, 24.56], [0.979, 0.48, 24.562], [5.085, 2.229, 24.139], [2.293, 7.57, 20.92], [0.983, 3.976, 24.56], [7.859, 3.826, 20.967], [3.792, 7.479, 24.503], [4.789, 9.27, 20.662], [10.334, 2.229, 24.137], [8.197, 9.187, 20.084], [2.545, 0.28, 20.904], [6.715, 2.232, 20.075], [6.559, 9.227, 22.741], [9.082, 5.73, 22.552], [10.357, 8.827, 14.366], [2.098, -0.131, 16.86], [10.225, 8.402, 15.533], [10.492, 0.604, 14.896], [8.701, 2.408, 19.069], [5.035, 0.946, 20.314], [2.469, 4.838, 15.608], [8.137, 2.705, 16.944], [10.186, 7.169, 15.914], [5.46, 7.013, 16.765], [6.656, 5.62, 19.298], [2.038, 0.944, 16.132], [6.096, 8.12, 16.306], [3.473, 7.579, 17.5], [2.733, 5.964, 15.738], [10.28, 2.169, 16.537], [5.129, 3.501, 20.388], [3.678, 9.184, 19.015], [5.024, 0.377, 17.94], [2.234, 3.72, 15.425], [1.338, 0.975, 13.32], [3.395, 2.002, 18.333]]}, "run_times": ["melt and quench of 2 cells with the learned potential PET-MAD, 64 runs (166 atoms): 2,106 to 6,745 s each on 4 vCPUs (AMD EPYC, Intel Xeon).", "r²SCAN relaxation, 125 runs (166 atoms): 161 to 999 s each on 16 vCPUs (AMD EPYC, Intel Xeon).", "HSE06 single point, 4 runs (166 atoms): 435 to 1,223 s each on 16 vCPUs (AMD EPYC, Intel Xeon)."]}